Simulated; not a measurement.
{"fragment": "H", "formula": "H", "face": "Al₃Ta(110)", "about": "Part of a network of reactions for the thermal atomic layer deposition of Al3Ta on itself. The slab was cut from the crystal at rev-vdW-DF2's lattice (a = 3.846, c = 8.550 Å), and is 8.1 Å thick, with its lowest 57% of atoms held and Al outermost. In rev-vdW-DF2 it had the lowest surface energy of 23 endings of 9 low-index faces that aren't polar, each in its smallest cell, at chemical potentials midway between those of the film's equilibria with its two neighbouring solids. In rev-vdW-DF2's tests of this slab with Cl, CO and an adatom, a finer k-mesh than the energies' moved an energy of adsorption by up to 0.01 eV (0.7%), a wider cell (where the site was the same) by 0.01 eV (0.6%), and more held layers by 0.04 eV (2.3%), where the percentages are of those energies' mean size.", "method": "Plane-wave PAW DFT. rev-vdW-DF2 made the structures and vibrations, from starts that learned potentials proposed, and r²SCAN+rVV10, optB88-vdW and RPBE are single points on those structures. optB88-vdW is close kin to rev-vdW-DF2, so their agreement shows little, and RPBE has no dispersion, so it binds large fragments too weakly. A star marks what is adsorbed. Each fragment is alone in its cell on a clean face, where a film that grows is crowded and rough. Energies are electronic, with no zero-point energy unless they say so. The slab is Al66Ta18, with its lowest 48 atoms held, in a cell of 1.40 nm² by 22.5 Å, with a dipole correction. Its k-mesh is 2×2 shifted for structures and 3×3 for energies, which are extrapolated from a Gaussian smearing of 0.2 eV. Each energy had a search for lower electronic states. rev-vdW-DF2's also tested for a magnet, and the other methods have spin only where it found one. Free molecules and solids were relaxed in rev-vdW-DF2 too, in cells and meshes of their own, and each method has one cutoff for them and the slab. Atoms count as bonded within 1.22 times the sum of their covalent radii plus 0.1 Å, and hollows of different stacking aren't told apart. Wavenumbers are with the slab held still, so by the reduced mass the stretch of a bond to one of its atoms is too low, by up to about half where that atom is much the lighter.", "search": "The learned potential PET-MAD relaxed 32 starts, which were made by docking it at random sites. Another learned potential relaxed 48 more starts. DFT relaxed 5 of the proposed structures.", "known_errors": ["Against 9 binding energies of H, O and small molecules on Ru, Rh and Ir, derived from measurements, the mean absolute error was 0.33 eV (29% of the mean size) in rev-vdW-DF2, 0.49 (43%) in r²SCAN+rVV10, 0.33 (29%) in optB88-vdW and 0.29 (25%) in RPBE. In rev-vdW-DF2, all of them were too strong. RPBE's error is mostly that of NH₃ and two alkanes, which it binds too weakly or not at all. In rev-vdW-DF2, 7 differences between them of over 0.2 eV (0.61 on average) were 25% off, and 100% had the right sign. So rev-vdW-DF2 missed our pass mark (0.2 eV and 25%, with differences under 50% off and 85% right in sign). Trends between faces are barely tested. No measured case had a halogen, a precursor or a large ligand, or was on Mo or a compound.", "A random 75 early fragments were searched again, about three times as hard and from another seed. In rev-vdW-DF2 that found a state over 0.1 eV lower (3% of a mean formation energy) in 6 of them, by at most 0.8 eV. The larger ones among them had had about 50 to 65 starts on PET-MAD, where later ones have 112."], "formation_energy_eV": {"reaction": "0.5 H2(g) → H*", "rev-vdW-DF2": 0.06, "r²SCAN+rVV10": 0.05, "optB88-vdW": 0.05, "RPBE": 0.14, "range": "0.09 eV, of values near zero (0.01 eV without RPBE)", "signs": "agree"}, "in_rev-vdW-DF2": {"bonded": "H to 2 Al", "bonds_to_the_slab_Å": {"H1–Al(s)": [1.81, 1.81]}, "bader_charge_e": -0.85, "work_function_eV": {"clean": 4.01, "with_it": 4.08}, "largest_move_of_a_slab_atom_Å": 0.09, "wavenumbers_cm-1": "491 844 1109", "poses_and_their_eV_above_it_on_the_structures_mesh": [["H to 2 Al", 0.0], ["H to 1 Al", 0.04], ["H to 2 Al and 1 Ta", 0.11], ["H to 2 Al and 1 Ta", 0.16]], "structure_Å": "H1 0.00 0.00 1.21; Al(s) 1.34 0.40 0.07; Al(s) -1.34 0.40 0.07"}, "run_times": ["a search for a fragment's poses with the learned potential PET-MAD (85 atoms): 38 s on 16 vCPUs (Intel Xeon).", "relaxations with a learned potential, and not DFT (85 atoms): 4 s on one shared H100.", "rev-vdW-DF2 relaxation of a slab, 6 runs (84 to 85 atoms): 34 to 166 s each on 16 vCPUs (AMD EPYC, Intel Xeon).", "rev-vdW-DF2 single point on a slab, with a search for lower electronic states, 4 runs (84 to 85 atoms): 15 to 188 s each on 16 vCPUs (AMD EPYC).", "r²SCAN+rVV10 single point on a slab, with a search for lower electronic states, 2 runs (84 to 85 atoms): 89 to 220 s each on 16 vCPUs (AMD EPYC, Intel Xeon).", "optB88-vdW single point on a slab, with a search for lower electronic states, 2 runs (84 to 85 atoms): 32 to 43 s each on 16 vCPUs (AMD EPYC).", "RPBE single point on a slab, with a search for lower electronic states, 2 runs (84 to 85 atoms): 25 to 105 s each on 16 vCPUs (AMD EPYC, Intel Xeon).", "rev-vdW-DF2 force constants of an adsorbate by finite differences in the DFT code (85 atoms): 80 s on 16 vCPUs (AMD EPYC)."]}